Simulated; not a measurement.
{"formula": "Ac2AgO4", "space_group": "I4/mmm", "property": "Bader charges", "method": {"name": "r²SCAN, with Bader's analysis of the density", "program": "our DFT code", "known_error": "In our tests on over 100 crystals, our DFT code's and VASP's mean charges of an element differed by 0.01 e in the median, and by about 0.3 e at most, in perchlorates, where our DFT code's match a calculation with all the electrons."}, "notes": ["Sites are numbered by element in the order of the structure's list, and are given only where an element's atoms differ by 0.05 e or more.", "A Bader charge is not an oxidation state: in a salt it's usually smaller, and in an alloy it also counts how the atoms share the space.", "Our own script averages the atoms' charges, and gives any maximum of the density on a bond between two like atoms of a non-metal or metalloid to those atoms.", "Electrons between the atoms, as in an electride, count as an atom's unless the density has a maximum there.", "The values leave out spin–orbit coupling."], "caution": "The crystal's structure or ground state is in some doubt; see the notes after the results.", "structure": {"cell": {"a": 4.24, "c": 12.938}, "sites": [["Ag", "2a", 0, 0, 0], ["Ac", "4e", 0, 0, 0.3506], ["O", "4c", 0, 0.5, 0], ["O", "4d", 0, 0.5, 0.25]], "relaxed_in": "r²SCAN", "starting_structure": "a calculated one from the Alexandria database"}, "values": {"mean_charges_e": {"Ag": 0.81, "Ac": 2.24, "O": -1.32}, "charges_of_unlike_sites_e": {"O1": -1.2, "O2": -1.45}, "mean_basin_volumes_Å3": {"Ag": 17.9, "Ac": 21.2, "O": 14.0}}, "ground_state": {"method": "r²SCAN", "program": "our DFT code", "energy_above_hull_meV_per_atom": 0, "magnetic_order": "none"}, "notes_on_the_results": {"notes": ["The remaining notes are on the crystal's structure and ground state.", "By the formula's charges, there are holes on its Ag or its anions, which r²SCAN may spread too far. So the real crystal may have moments or a gap, as most other salts with such holes do in our calculations."]}, "run_times": {"this_property": ["Our DFT code, r²SCAN single point with Bader charges (7 atoms, 800 k-points): 21 s on 4 vCPUs (Intel Xeon)."]}}